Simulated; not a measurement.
{"material": "amorphous Ti₀.₆Nb₀.₄O₂.₂ on 4H-SiC", "family": "amorphous insulators on GaN and silicon carbide", "design": {"channel": "4H-SiC", "host": "Ti", "guest": "Nb", "share": 0.4, "nitrogen": 0}, "what": "one cell of amorphous Ti₀.₆Nb₀.₄O₂.₂", "formula": "Nb12Ti18O66", "method": "Quenched from the melt with the learned potential PET-MAD, which also gave the vibrations, and relaxed with its cell in r²SCAN (our DFT code). The gap with vibrations is from one snapshot, so its difference from the gap at rest is noisy. A gap is at Γ. It passes over one filled level for every 20 anions, and up to as many empty ones that are spread over fewer than ten atoms. The optical permittivity is from r²SCAN in VASP.", "check_against_measurements": {"summary": "Barriers for holes were compared with 18 photoemission values from three groups, mostly of simple oxides on GaN. A change of insulator within one group's values was 0.63 eV off, against 1.03 eV for predicting no change, but among the metal oxides alone it was hardly better than predicting no change. Barriers for electrons failed the same check (1.6 eV off, no better than no change), and oxynitrides, the interface's own dipole and the other properties are unchecked.", "properties": {"barrier for holes": {"bar": "missed, with an error in a change of 0.63 eV, where 0.5 was allowed and predicting no change gives 1.03", "least_change_taken_as_resolved": "0.65 eV"}}, "failed": {"barrier for electrons": "an error in a change of 1.63 eV, against a bar of 0.50 and 1.60 for predicting no change"}}, "known_limit": "Against 12 measured cases on GaN and SiC, ten of this method's conduction edges were within about 0.8 eV, as often high as low. MgO's was about 3 eV too low, and that of an oxide of Al and Ti 1.5 eV too high. So a change in the barrier for electrons between insulators was no better than predicting none.", "caveats": ["By our own rule, a cell is partly crystallised if its cations' strongest Bragg peak is over half a perfect crystal's. Glassy ones have 0.15 to 0.4 of it, and some lie between.", "The hybrid's gaps of these glasses can miss those of real films by about 2 eV either way. Silica's is 9.9 eV against a measured 8.9 (Afanas'ev and Stesmans, 2000), and MgO's barriers on GaN are 2.3 eV for holes and 0.1 for electrons, against a measured 1.2 and 2.8 (Supardan and colleagues, 2019)."], "quench_ps": 14.4, "partly_crystallised": false, "density_g_cm3": 3.309, "optical_permittivity_zz": 3.872, "gap_ev": {"r2scan": 3.311, "hse06": 4.372, "dielectric_dependent_pbe0": 5.211, "dielectric_dependent_pbe0_with_vibrations": 5.092}, "cations": {"Nb": {"anions_around": 5.583, "median_bond_angstrom": 1.943}, "Ti": {"anions_around": 4.778, "median_bond_angstrom": 1.866}}, "largest_force_left_ev_angstrom": 0.017, "structure_from_learned_potential": {"lattice_angstrom": [[11.595, 0.0, 0.0], [0.0, 11.595, 0.0], [0.0, 0.0, 11.595]], "sites_fractional": [["Nb", 0.8547, 0.3143, 0.2213], ["O", 0.1155, 0.2969, 0.9898], ["O", 0.4837, 0.8902, 0.108], ["O", 0.7969, 0.7314, 0.858], ["Nb", 0.0504, 0.2071, 0.8422], ["Ti", 0.6005, 0.5248, 0.2674], ["Ti", 0.7555, 0.4178, 0.4778], ["Ti", 0.0297, 0.0702, 0.3017], ["O", 0.4495, 0.4097, 0.966], ["O", 0.8608, 0.3429, 0.3795], ["O", 0.7685, 0.5214, 0.857], ["Ti", 0.4935, 0.9575, 0.2974], ["O", 0.6599, 0.3227, 0.8482], ["O", 0.7225, 0.8305, 0.4841], ["O", 0.1447, 0.8054, 0.1538], ["Ti", 0.5202, 0.387, 0.8236], ["Ti", 0.2047, 0.132, 0.0605], ["O", 0.3065, 0.7573, 0.9773], ["Nb", 0.8071, 0.5226, 0.0327], ["O", 0.8869, 0.9376, 0.8889], ["O", 0.9586, 0.9022, 0.0894], ["O", 0.9965, 0.3457, 0.7689], ["O", 0.1744, 0.5379, 0.099], ["O", 0.2253, 0.2267, 0.5793], ["O", 0.9862, 0.5942, 0.718], ["Nb", 0.6117, 0.7749, 0.0978], ["O", 0.8073, 0.4412, 0.6289], ["O", 0.889, 0.1843, 0.8972], ["Ti", 0.9178, 0.0335, 0.0001], ["Nb", 0.9064, 0.6007, 0.2769], ["Nb", 0.4612, 0.3134, 0.092], ["O", 0.6141, 0.9836, 0.6527], ["O", 0.9052, 0.9677, 0.2946], ["O", 0.293, 0.0088, 0.0188], ["Nb", 0.5254, 0.0629, 0.7672], ["Nb", 0.7262, 0.2063, 0.9582], ["O", 0.2003, 0.7378, 0.7079], ["Ti", 0.1266, 0.1085, 0.5764], ["O", 0.7901, 0.347, 0.0521], ["O", 0.427, 0.8199, 0.623], ["Ti", 0.1015, 0.4533, 0.9921], ["O", 0.3176, 0.7003, 0.2238], ["O", 0.497, 0.4129, 0.2147], ["O", 0.7449, 0.5078, 0.2055], ["O", 0.6258, 0.7408, 0.6937], ["O", 0.0375, 0.1184, 0.7056], ["Ti", 0.1079, 0.6538, 0.8055], ["O", 0.0735, 0.0855, 0.9636], ["O", 0.9527, 0.4842, 0.9409], ["O", 0.1495, 0.0968, 0.196], ["O", 0.4596, 0.2109, 0.8282], ["O", 0.4094, 0.3817, 0.6987], ["Ti", 0.2309, 0.6868, 0.0997], ["O", 0.1704, 0.5251, 0.8675], ["Ti", 0.6478, 0.1768, 0.3721], ["Nb", 0.8929, 0.4729, 0.7606], ["O", 0.2492, 0.7639, 0.4523], ["O", 0.8452, 0.7628, 0.2798], ["O", 0.5799, 0.2179, 0.0517], ["O", 0.2091, 0.9747, 0.5914], ["O", 0.8641, 0.5534, 0.4168], ["O", 0.5707, 0.6693, 0.2211], ["O", 0.7037, 0.2535, 0.2477], ["O", 0.0992, 0.9138, 0.329], ["O", 0.5533, 0.5384, 0.7994], ["Ti", 0.8921, 0.7938, 0.962], ["O", 0.0471, 0.1249, 0.4435], ["Nb", 0.6415, 0.6716, 0.8352], ["Nb", 0.3385, 0.2396, 0.7029], ["Ti", 0.2376, 0.821, 0.2992], ["O", 0.5485, 0.7687, 0.9343], ["Ti", 0.7601, 0.9006, 0.3503], ["O", 0.749, 0.8287, 0.0566], ["O", 0.6574, 0.0936, 0.8584], ["O", 0.044, 0.6779, 0.2919], ["Ti", 0.3879, 0.8903, 0.9807], ["O", 0.4379, 0.955, 0.8407], ["O", 0.9495, 0.1882, 0.2139], ["Ti", 0.9924, 0.834, 0.2337], ["O", 0.7307, 0.0517, 0.3994], ["O", 0.8903, 0.6521, 0.0843], ["O", 0.9467, 0.4559, 0.1818], ["O", 0.7813, 0.092, 0.0614], ["O", 0.426, 0.117, 0.6401], ["O", 0.5118, 0.9026, 0.4382], ["Nb", 0.2751, 0.8259, 0.5949], ["O", 0.3232, 0.2364, 0.1027], ["O", 0.6364, 0.5066, 0.4161], ["Ti", 0.5923, 0.8534, 0.5731], ["O", 0.6401, 0.8878, 0.2478], ["O", 0.2194, 0.2123, 0.8117], ["O", 0.6679, 0.6126, 0.0201], ["O", 0.3358, 0.9345, 0.2868], ["O", 0.5137, 0.1119, 0.3141], ["O", 0.0394, 0.7358, 0.9143], ["O", 0.6656, 0.2876, 0.4865]]}, "structure_after_r2scan": {"lattice_angstrom": [[11.755, 0.229, 0.058], [0.229, 11.341, 0.331], [0.058, 0.331, 11.429]], "sites_fractional": [["Nb", 0.8501, 0.3054, 0.2261], ["O", 0.1284, 0.2944, 0.9916], ["O", 0.4841, 0.9027, 0.104], ["O", 0.7977, 0.7293, 0.8641], ["Nb", 0.0588, 0.2032, 0.8363], ["Ti", 0.6022, 0.5169, 0.2727], ["Ti", 0.7556, 0.4021, 0.4854], ["Ti", 0.0325, 0.0614, 0.3051], ["O", 0.4485, 0.3921, 0.9994], ["O", 0.8569, 0.3171, 0.3868], ["O", 0.762, 0.5184, 0.8563], ["Ti", 0.4902, 0.9692, 0.2845], ["O", 0.6436, 0.3324, 0.8585], ["O", 0.7147, 0.8195, 0.4803], ["O", 0.1458, 0.8032, 0.1527], ["Ti", 0.4997, 0.3934, 0.8492], ["Ti", 0.2092, 0.1408, 0.0629], ["O", 0.3106, 0.766, 0.9722], ["Nb", 0.807, 0.5198, 0.0321], ["O", 0.8913, 0.9437, 0.8898], ["O", 0.9544, 0.895, 0.0974], ["O", 0.0057, 0.3533, 0.7677], ["O", 0.1689, 0.5403, 0.0888], ["O", 0.2281, 0.2472, 0.5738], ["O", 0.9726, 0.6045, 0.7065], ["Nb", 0.6122, 0.7813, 0.1019], ["O", 0.8064, 0.4264, 0.6364], ["O", 0.8886, 0.1919, 0.894], ["Ti", 0.9201, 0.0348, 0.0033], ["Nb", 0.9067, 0.5885, 0.2776], ["Nb", 0.474, 0.2819, 0.131], ["O", 0.6112, 0.9883, 0.6397], ["O", 0.9082, 0.955, 0.3142], ["O", 0.2933, 0.0153, 0.0088], ["Nb", 0.5336, 0.079, 0.7558], ["Nb", 0.7281, 0.2077, 0.9511], ["O", 0.1935, 0.7487, 0.6995], ["Ti", 0.1399, 0.1227, 0.5701], ["O", 0.7889, 0.3448, 0.0528], ["O", 0.4318, 0.8122, 0.6255], ["Ti", 0.1038, 0.4548, 0.9841], ["O", 0.3213, 0.692, 0.2176], ["O", 0.5005, 0.404, 0.2341], ["O", 0.7475, 0.4986, 0.2103], ["O", 0.6319, 0.7408, 0.6953], ["O", 0.0464, 0.1195, 0.7004], ["Ti", 0.0955, 0.6591, 0.7905], ["O", 0.0735, 0.0862, 0.9666], ["O", 0.9508, 0.4831, 0.9379], ["O", 0.1475, 0.0945, 0.1978], ["O", 0.4537, 0.2188, 0.8283], ["O", 0.3903, 0.4089, 0.7159], ["Ti", 0.2336, 0.6873, 0.0926], ["O", 0.166, 0.5254, 0.8514], ["Ti", 0.6345, 0.1786, 0.3745], ["Nb", 0.8915, 0.4764, 0.7593], ["O", 0.2648, 0.7609, 0.4487], ["O", 0.8431, 0.7542, 0.2802], ["O", 0.5856, 0.2012, 0.0528], ["O", 0.2311, 0.9877, 0.5785], ["O", 0.865, 0.5316, 0.4197], ["O", 0.569, 0.6679, 0.2265], ["O", 0.6934, 0.2608, 0.2509], ["O", 0.1034, 0.9026, 0.3317], ["O", 0.5366, 0.551, 0.8248], ["Ti", 0.8888, 0.7918, 0.9619], ["O", 0.0568, 0.1306, 0.4382], ["Nb", 0.6374, 0.671, 0.8436], ["Nb", 0.3396, 0.2611, 0.6992], ["Ti", 0.2464, 0.8177, 0.2915], ["O", 0.5483, 0.7804, 0.9369], ["Ti", 0.7581, 0.894, 0.3467], ["O", 0.7473, 0.8313, 0.0552], ["O", 0.6655, 0.1033, 0.8422], ["O", 0.0418, 0.6626, 0.2938], ["Ti", 0.3929, 0.8978, 0.972], ["O", 0.4428, 0.9697, 0.8276], ["O", 0.9394, 0.1709, 0.2084], ["Ti", 0.9939, 0.8244, 0.2423], ["O", 0.7177, 0.0477, 0.3914], ["O", 0.8899, 0.6452, 0.0867], ["O", 0.947, 0.441, 0.1874], ["O", 0.7805, 0.0857, 0.0611], ["O", 0.4443, 0.1562, 0.6255], ["O", 0.5058, 0.9195, 0.4323], ["Nb", 0.2838, 0.8284, 0.5883], ["O", 0.3304, 0.2216, 0.1214], ["O", 0.6393, 0.5008, 0.4241], ["Ti", 0.5876, 0.855, 0.571], ["O", 0.636, 0.8889, 0.2444], ["O", 0.2216, 0.2104, 0.8076], ["O", 0.6675, 0.6145, 0.0265], ["O", 0.3375, 0.9365, 0.2742], ["O", 0.5042, 0.1342, 0.2857], ["O", 0.0371, 0.7338, 0.9087], ["O", 0.6621, 0.2745, 0.4954]]}, "run_times": ["r²SCAN and HSE06 on the channel's crystal in our DFT code (8 atoms): 8 s on 16 vCPUs (Intel Xeon).", "melt, quench and vibrations of the glass with PET-MAD, 6 runs (96 atoms): 1,550 to 1,651 s each on 4 vCPUs (AMD EPYC).", "r²SCAN relaxation of the glass in our DFT code, 6 runs (96 atoms): 234 to 542 s each on 16 vCPUs (AMD EPYC).", "levels of the glass in our DFT code, once with HSE06 and twice with dielectric-dependent PBE0, 6 runs (96 atoms): 279 to 1,022 s each on 16 vCPUs (AMD EPYC, Intel Xeon).", "melt and quench of the insulator on the channel with PET-MAD, 10 runs (276 atoms): 1,375 to 1,771 s each on 16 vCPUs (AMD EPYC).", "r²SCAN relaxation of the stack in our DFT code, 10 runs (372 atoms): 291 to 764 s each on 16 vCPUs (Intel Xeon)."]}